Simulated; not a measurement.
{"formula": "Sc3Pd4Zn", "space_group": "R-3m", "property": "relaxed structure and formation energy", "method": {"name": "r²SCAN", "program": "dft", "known_error": "On alloys and other crystals with few anions or none in our tests, it missed measured formation enthalpies by 0.05 eV per atom and volumes by 1.5% on average. Its competing phases and elements may have used any of our builds. Put on one zero, their energies agreed within 0.13 meV per atom in nine of ten, but about one magnetic run in fifty ended in another state."}, "notes": ["A learned potential took the relaxation's first steps, and DFT finished it. No distortion of lower symmetry was looked for, except any that an order of spins or orbitals brings, so the crystal may be unstable against one.", "The hull is built from a list of measured and predicted phases of these elements, in the same method. Most of those were relaxed by a learned potential and then loosely by DFT, which in a few left the potential's cell as it was.", "In our tests the cohesive energies of 22 transition metals missed by 0.4 eV per atom on average, and a compound carries its elements' errors in proportion.", "The states at the Fermi level are averaged over about 0.1 eV.", "A label such as Sc1 counts that element's sites, in the structure's order.", "The formation energy is relative to hcp Sc (ferromagnetic in r²SCAN, unlike the real metal; the moments lower that metal by about 40 meV per Sc atom), fcc Pd (ferromagnetic in r²SCAN, unlike the real metal; the moments lower that metal by about 10 meV per Pd atom) and hcp Zn.", "Our list of phases has no other structure of this formula, so none was compared."], "structure": {"cell": {"a": 4.57, "c": 22.322}, "sites": [["Sc", "3a", 0, 0, 0], ["Sc", "6c", 0, 0, 0.2443], ["Pd", "6c", 0, 0, 0.1229], ["Pd", "6c", 0, 0, 0.375], ["Zn", "3b", 0, 0, 0.5]], "relaxed_in": "r²SCAN", "before_relaxation": {"source": "a calculated one from the Alexandria database", "space_group": "R-3m", "cell": {"a": 4.591, "c": 22.605}, "sites": [["Sc", "3a", 0, 0, 0], ["Sc", "6c", 0, 0, 0.245], ["Pd", "6c", 0, 0, 0.1233], ["Pd", "6c", 0, 0, 0.3742], ["Zn", "3b", 0, 0, 0.5]]}}, "values": {"formation_energy_eV_per_atom": -0.838, "energy_above_hull_meV_per_atom": 21, "cohesive_energy_eV_per_atom": 4.58, "band_gap_eV": 0.0, "states_at_fermi_level_per_eV_per_atom": 0.57, "unenhanced_sommerfeld_coefficient_mJ_per_K2_per_mol_of_atoms": 1.35, "density_g_per_cm3": 7.72, "volume_Å3_per_atom": 16.83, "magnetic_order": "none", "dimensions_of_bonding": 3, "is_polar": false, "nearest_neighbours_Å": {"Sc–Pd": 2.71, "Pd–Zn": 2.79}, "neighbours": {"Sc1": "8 Pd (2 at 2.74 and 6 at 2.80 Å) and 6 Sc at 3.30 Å", "Sc2": "8 Pd at 2.71 to 2.92 Å, 3 Zn at 3.16 Å and 3 Sc at 3.30 Å", "Pd1": "5 Sc (1 at 2.71 and 4 at 2.74 Å), 3 Zn at 2.81 Å and 6 Pd (3 at 3.20 and 3 at 3.28 Å)", "Pd2": "1 Zn at 2.79 Å, 7 Sc (3 at 2.80, 3 at 2.84 and 1 at 2.92 Å) and 6 Pd (3 at 3.20 and 3 at 3.23 Å)", "Zn": "8 Pd (2 at 2.79 and 6 at 2.81 Å) and 6 Sc at 3.16 Å"}, "lowest_mixture_of_other_formulas": [{"formula": "ScPd", "space_group": "Pm-3m", "share_of_atoms": 0.5, "formation_energy_eV_per_atom": -0.908, "structure_is_from": "the Materials Project"}, {"formula": "ScPd2Zn", "space_group": "I4/mmm", "share_of_atoms": 0.5, "formation_energy_eV_per_atom": -0.81, "structure_is_from": "OQMD"}], "energy_above_that_mixture_meV_per_atom": 21}, "notes_on_the_results": {"notes": ["No lower state came from starting with parallel or opposed spins."]}, "run_times": {"relaxation_and_ground_state": ["The learned potential PET-MAD, first guess at the structure, which DFT may not use (8 atoms): 16 s on 4 vCPUs (AMD EPYC).", "r²SCAN single point, 10 runs: from 7 s (8 atoms, 64 k-points, spin-polarised) to 23 s (16 atoms, 128 k-points, spin-polarised, light settings) on 4 vCPUs (AMD EPYC), summing to 2.4 min.", "r²SCAN single point, 2 runs (16 atoms, 128 k-points, spin-polarised, light settings): 13 to 14 s each on 16 vCPUs (AMD EPYC).", "r²SCAN relaxation (8 atoms, 256 k-points, 5 steps): 21 s on 4 vCPUs (AMD EPYC).", "r²SCAN single point with band energies (8 atoms, 392 k-points, bands at 180 k-points): 9 s on 16 vCPUs (AMD EPYC).", "Together these used 22 vCPU-minutes."]}}